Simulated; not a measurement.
{"formula": "Na4PoSe", "space_group": "P4/mmm", "property": "relaxed structure and formation energy", "method": {"name": "r²SCAN+rVV10", "program": "our DFT code", "known_error": "On compounds with a large volume per atom in our tests, it missed measured formation enthalpies by 0.06 eV per atom and volumes by 1.7% on average."}, "notes": ["A learned potential took the relaxation's first steps, and DFT finished it. No distortion of lower symmetry was looked for, except any that an order of spins or orbitals brings, so the crystal may be unstable against one.", "The values with spin–orbit coupling rest on a further run, with no atom moved. All the others leave it out. In our tests on six compounds, our DFT code and VASP differed by 0.01 eV per atom on average in the coupling's effect on the formation energy.", "The hull is built from a list of measured and predicted phases of these elements, in the same method. Most of those were relaxed by a learned potential and then loosely by DFT, which in a few left the potential's cell as it was.", "Without spin–orbit coupling, which lowers free atoms of Tl, Pb, Bi and Po, the cohesive energy is too high.", "The density takes Po's mass number as 209.", "Our list of phases has no other structure of this formula, so none was compared.", "Nearly all the compounds of Po from which the hull is built are copies of like elements' compounds, so a missing competing phase is likelier than usual.", "Polonium has no stable isotope, so this crystal is radioactive.", "Without spin–orbit coupling, the gap in r²SCAN+rVV10 of a compound of Pb, Bi or Po can be far wider than the real one, as it is in PbTe and Bi₂Te₃.", "With spin–orbit coupling a gap in r²SCAN+rVV10 is usually too narrow, so it needn't be nearer the real one than the gap without."], "structure": {"cell": {"a": 4.989, "c": 7.15}, "sites": [["Na", "4i", 0, 0.5, 0.2676], ["Po", "1a", 0, 0, 0], ["Se", "1d", 0.5, 0.5, 0.5]], "relaxed_in": "r²SCAN+rVV10", "before_relaxation": {"source": "a guess, made by putting other elements into another crystal's structure, with its cell estimated from like compounds, by learned potentials and a fit to DFT's volumes", "space_group": "P4/mmm", "cell": {"a": 5.014, "c": 7.168}, "sites": [["Na", "4i", 0, 0.5, 0.2671], ["Po", "1a", 0, 0, 0], ["Se", "1d", 0.5, 0.5, 0.5]]}}, "values": {"formation_energy_eV_per_atom": -1.077, "energy_above_hull_meV_per_atom": 20, "cohesive_energy_eV_per_atom": 2.69, "band_gap_eV": 1.84, "gap_is_direct": false, "least_direct_gap_eV": 1.9, "density_g_per_cm3": 3.54, "volume_Å3_per_atom": 29.66, "magnetic_order": "none", "formation_energy_with_spin_orbit_eV_per_atom": -1.041, "band_gap_with_spin_orbit_eV": 1.31, "least_direct_gap_with_spin_orbit_eV": 1.31, "dimensions_of_bonding": 3, "is_polar": false, "nearest_neighbours_Å": {"Na–Se": 3.0, "Na–Po": 3.14}, "neighbours": {"Na": "2 Se at 3.00 Å and 2 Po at 3.14 Å", "Po": "8 Na at 3.14 Å [cube]", "Se": "8 Na at 3.00 Å [SeNa₈ cube]"}, "shortest_distances_of_other_pairs_Å": {"Na–Na": 3.32}, "lowest_mixture_of_other_formulas": [{"formula": "Na2Po", "space_group": "Fm-3m", "share_of_atoms": 0.5, "formation_energy_eV_per_atom": -0.943, "structure_is_by_analogy": true}, {"formula": "Na2Se", "space_group": "Fm-3m", "share_of_atoms": 0.5, "formation_energy_eV_per_atom": -1.253, "structure_is_from": "the Materials Project"}], "energy_above_that_mixture_meV_per_atom": 20}, "notes_on_the_results": {"notes": ["The formation energy is relative to bcc Na, simple cubic Po and trigonal Se.", "The relaxed crystal is itself among the listed phases, one built by analogy with a form of Na₄TeSe.", "No moments survive from a start with parallel spins.", "The band gap is indirect, from R to Γ. The least direct gap lies at Γ."]}, "run_times": {"relaxation_and_ground_state": ["The learned potential PET-MAD, first guess at the structure, which DFT may not use (6 atoms): 9 s on 4 vCPUs (Intel Xeon).", "Our DFT code, r²SCAN+rVV10 single point, 3 runs (6 atoms): from 8 s (36 k-points) to 30 s (64 k-points, spin-polarised) on 4 vCPUs (Intel Xeon), summing to 53 s.", "Our DFT code, r²SCAN+rVV10 relaxation (6 atoms, 64 k-points, 4 steps): 31 s on 4 vCPUs (Intel Xeon).", "Our DFT code, r²SCAN+rVV10 single point with band energies, 3 runs (6 atoms, 64 k-points): from 10 s (bands at 10 k-points) to 21 s (bands at 59 k-points) on 4 vCPUs (Intel Xeon), summing to 45 s.", "Our DFT code, r²SCAN+rVV10+SOC single point with band energies (6 atoms, 36 k-points, bands at 9 k-points): 42 s on 4 vCPUs (Intel Xeon).", "Our DFT code, r²SCAN+rVV10+SOC single point with band energies (6 atoms, 36 k-points, with a search for the band edges over many further k-points): 53 s on 16 vCPUs (Intel Xeon).", "Together these used 26 vCPU-minutes."]}}